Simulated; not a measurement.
{"formula": "Nb3Cr3N", "space_group": "Fd-3m", "property": "magnetic ground state among collinear orders", "method": {"name": "r²SCAN", "program": "dft", "known_error": "On metals of V to Ni other than oxides and halides in our tests, it told rightly whether a magnet has a net moment or is an antiferromagnet in 82 of 96, made strong magnets' net moments 14% too large on average, and gave moments to 13 of 22 that have no magnetic order. Its competing phases and elements may have used one too. Put on one zero, their energies agreed within 0.13 meV per atom in nine of ten, but about one magnetic run in fifty ended in another state."}, "notes": ["The moments are spins alone, and a site's is that within a sphere whose radius is about 0.4 of its atom's shortest bond.", "A label such as Cr1 counts that element's sites, in the structure's order.", "The polarisation is averaged over about 0.1 eV.", "Moments that are too large can reverse the polarisation's sign, as they do in iron.", "In our tests r²SCAN made most magnetic metals' net moments too large, a few by over half. A weak moment can be several times too large, and even a large one may not be real.", "r²SCAN puts the magnetic metals Cr, Fe and Co too low in energy beside many of their compounds, so this crystal's energy above the hull may be too high."], "caution": "Some of these results are doubtful; see the notes after them.", "structure": {"origin_choice": 2, "cell": {"a": 11.461}, "sites": [["Nb", "48f", 0.4326, 0.125, 0.125], ["Cr", "16c", 0, 0, 0], ["Cr", "32e", 0.2039, 0.2039, 0.2039], ["N", "16d", 0.5, 0.5, 0.5]], "relaxed_in": "r²SCAN", "starting_structure": "a calculated one from the Materials Project"}, "values": {"magnetic_order": "ferrimagnetic", "kind_of_order_is_decided_in_this_method": true, "net_moment_μB_per_formula_unit": 0.67, "magnetisation_T": 0.083, "site_moments_μB": {"Nb": -0.04, "Cr1": -1.08, "Cr2": 0.97}, "spin_polarisation_at_fermi_level_percent": 42, "list_of_orders": [{"order": "the ground state's order (spins opposed in all of the Cr1–Cr2 pairs at 2.45 Å and none of the Cr2–Cr2 pairs at 4.19 Å)", "energy_meV_per_magnetic_atom": 0}, {"order": "spins opposed in 2/3 of the Cr1–Cr2 pairs at 2.45 Å and 2/3 of the Cr2–Cr2 pairs at 4.19 Å (0.3 to 0.9 μB on Cr)", "energy_meV_per_magnetic_atom": 19.6}, {"order": "spins opposed in 2/3 of the Cr1–Cr2 pairs at 2.45 Å and 1/3 of the Cr2–Cr2 pairs at 4.19 Å (0.4 to 0.7 μB on Cr)", "energy_meV_per_magnetic_atom": 24}]}, "ground_state": {"method": "r²SCAN", "program": "dft", "energy_above_hull_meV_per_atom": 107}, "notes_on_the_results": {"notes": ["By their coarse meshes of k-points, the list's energies can be several meV off.", "Spins are opposed in all of the Cr1–Cr2 pairs at 2.45 Å and in none of the Cr2–Cr2 pairs at 2.56 Å.", "This is the lowest state found from 34 collinear starts. The list's distances and energies, per Cr, are from rougher runs with fewer k-points, on the structure relaxed from parallel spins. Some spins of a parallel start turned over by themselves, so there is no relaxed parallel state to compare with. The list leaves out the state without moments, which lies at +25."]}}